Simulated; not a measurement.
{"film": "amorphous InGaZnO₄ of low density (5.24 g/cm³)", "defect": "one added H", "method": "Plane-wave PAW DFT in VASP 6.6.1, with the potentials In_d, Ga_d_GW, Zn, O and H, at 450 eV, in a periodic amorphous cell of about 72 metal atoms, made self-consistent at the one k-point (¼, ¼, ¼). Each run begins with a rough one in PBEsol, which in a charged cell gives a BRMIX warning, as it starts from neutral atoms. Every run is a single point at a structure that r²SCAN relaxed in our DFT code, in a cell that a learned potential had quenched. A defect's structure is a minimum from a search about one site. It needn't be the lowest there, nor its charge the stable one. The cell has one defect for about 100 O, and a uniform background cancels any charge. Its O are matched to the perfect film's by the least movement, which also names any vacant site, and a distance from the defect is from the nearest of that site and its H. r²SCAN and LAK are meta-GGAs, and HSE06 is a screened hybrid. A quadrupole coupling, as NMR sees it, is C_Q = eQV_zz/h, where V_zz is the largest principal value in size of the electric field gradient at the nucleus, with the atoms at rest and no spin. η is that tensor's asymmetry, from 0 to 1, and near 1 the sign of C_Q means little. Q is 2.85783 for ²H, −25.58 for ¹⁷O, 772 for ¹¹⁵In, 107 for ⁷¹Ga and 122 for ⁶⁷Zn, in mb (Pyykkö, Mol. Phys. 116, 1328, 2018), the last good to 8%. The cores are frozen, so their polarisation is left out. The atoms described are any H, any hydroxyl's O, the nearest metal to any H on metal and, where electrons are trapped, the nearby metal or pair of metals whose spheres gain most s electrons in r²SCAN. Beside an H, those must also match the metals that hold the electrons in our DFT code. If that leaves no O or no metal, the most changed one is added, which is that within 4 Å whose 1s level the defect moves most, up or down. In, Ga and Zn count as bonded to O within 2.65, 2.35 and 2.5 Å, and to H within 2.45, 2.2 and 2.25, and H to O within 1.3.", "film's_making": "The film is modelled by 8 cubic, periodic and stoichiometric cells of 168 atoms, with no surface and no hydrogen of their own. A learned potential cooled each from a melt, at 10 K/ps from 1,900 to 700 K, in a swollen box that it then released, which left it less dense, with wider voids. r²SCAN relaxed the cells to zero pressure, though a cube keeps a shear stress of about 1 GPa, and aged them: it put a vacancy (neutral, and +2) or a proton at each O, or a hydride beside each metal atom, relaxed, undid that and relaxed again, and kept any form that was over 0.04 eV lower with no O–O or metal–metal bond. A wider search can still find lower ones. A sputtered or ALD film isn't made so, and its structure may differ.", "known_errors": "Against PySCF's r²SCAN with all electrons in 11 small molecules, the gradients at In, Ga and Zn were on average 10 to 12% too small with the usual potentials, and 2 to 4% with semicore ones, which free the next s and p shells. With either they were about 4% too small at O, and 3% too large at H. In four cells of amorphous InGaZnO₄, semicore potentials raised In's by 10%, Ga's by 9% and Zn's by 4%. No value here is corrected for that. In five defects' cells with the usual potentials, a cutoff of 600 eV or four k-points moved an element's in r²SCAN by under 1% on average. No larger cell was tried, and no second code has repeated a film.", "lab_check": "Against seven measured couplings of Zn, Ga and O in crystalline oxides and hydroxides, r²SCAN's median miss was 20%, which misses our bar of 15%, LAK's 20% and HSE06's 18%. r²SCAN's were 20 to 26% too small at three Ga, 43% at the one Zn, and up to 17% too large at three O. With semicore potentials, which we tried afterwards, its median miss was 18%. We found none at In or H, or in a film.", "series": "Quadrupole couplings: added H atoms in amorphous InGaZnO₄ of low density (5.24 g/cm³)", "cell": {"name": "cell 8, site 117", "atoms_with_no_defect": "In24 Ga24 Zn24 O96", "side_Å": 13.34, "film's_density_g/cm³": 5.24}, "charge": "−1", "hydrogen_is": "a hydroxyl", "atoms_within_4_Å_of_the_defect_or_described_below,_by_their_numbers_in_this_cell,_xyz_in_Å": "H 168: 0.00 0.00 0.00; O 77: 0.78 -0.09 -0.57; O 102: -1.72 -0.81 -0.43; In 9: -0.52 -1.02 -2.12; In 4: 2.26 -0.84 0.76; O 142: -1.58 1.74 1.01; Zn 59: 0.59 1.97 1.57; O 117: 1.26 0.34 2.28; Zn 54: -2.57 1.05 -0.52; Ga 36: -2.08 -2.24 0.72; Zn 67: -2.32 0.57 2.39; O 124: 1.76 3.10 0.41; O 89: 1.80 -2.82 1.41; O 82: 2.91 -1.51 -1.58; O 104: 0.82 -0.46 -3.62; O 165: 3.66 1.17 0.01; O 101: -2.28 -0.30 -3.13; O 119: -0.38 -3.05 -2.49; O 154: -3.09 -1.43 2.06; In 19: -0.07 -3.88 1.48", "about_this_form": ["Its H is bonded as at charge +1, and metals nearby trap the two further electrons. Except in Ga-rich films with no In, such forms nearly always lie over their site's form at +1 in HSE06, even with the Fermi level at the conduction edge.", "The film doesn't go back once this defect is undone, so its changes include a lasting rearrangement."], "nuclei": [{"nucleus": "²H of atom 168", "is": "a hydroxyl's H", "neighbours_(and_how_many_O_each_metal_has)": "nearest O at 0.974 and 1.95 Å; its O has In at 2.12 Å (6 O), In at 2.22 Å (5 O)", "C_Q_MHz": {"r²SCAN": 0.269, "LAK": 0.269, "HSE06": 0.272}, "η": {"r²SCAN": 0.08, "LAK": 0.09, "HSE06": 0.08}}, {"nucleus": "¹⁷O of atom 77", "is": "a hydroxyl's O", "neighbours_(and_how_many_O_each_metal_has)": "In at 2.12 Å (6 O), In at 2.22 Å (5 O); H at 0.974 Å", "from_the_defect_Å": 0.97, "in_the_perfect_film": "Ga at 1.87 Å (4 O), Zn at 2.03 Å (4 O), In at 2.04 Å (4 O)", "moved_from_there_Å": 2.28, "in_the_perfect_film_in_r²SCAN": {"C_Q_MHz": 5.07, "η": 0.65}, "C_Q_MHz": {"r²SCAN": 5.87, "LAK": 5.66, "HSE06": 6.05}, "η": {"r²SCAN": 0.76, "LAK": 0.91, "HSE06": 0.71}}, {"nucleus": "¹¹⁵In of atom 19", "is": "a metal with a share of the trapped electrons", "neighbours": "O at 2.16, 2.19, 2.29 and 2.33 Å; nearest metal Ga at 2.70 Å", "from_the_defect_Å": 4.15, "in_the_perfect_film": "O at 2.02, 2.12, 2.13, 2.16 and 2.19 Å; nearest metal In at 3.11 Å", "moved_from_there_Å": 0.38, "s_electrons_gained_in_r²SCAN": 0.12, "in_the_perfect_film_in_r²SCAN": {"C_Q_MHz": -231, "η": 0.19}, "C_Q_MHz": {"r²SCAN": -290, "LAK": -300, "HSE06": -314}, "η": {"r²SCAN": 0.38, "LAK": 0.36, "HSE06": 0.37}}, {"nucleus": "⁷¹Ga of atom 36", "is": "a metal with a share of the trapped electrons", "neighbours": "O at 1.86, 1.88 and 1.88 Å; nearest metal In at 2.70 Å", "from_the_defect_Å": 3.15, "in_the_perfect_film": "O at 1.82, 1.84, 1.84 and 1.87 Å; nearest metal Zn at 3.02 Å", "moved_from_there_Å": 0.44, "s_electrons_gained_in_r²SCAN": 0.07, "in_the_perfect_film_in_r²SCAN": {"C_Q_MHz": -13.7, "η": 0.79}, "C_Q_MHz": {"r²SCAN": 12.1, "LAK": 12.8, "HSE06": 12.7}, "η": {"r²SCAN": 0.34, "LAK": 0.48, "HSE06": 0.39}}], "other_atoms_within_4_Å": {"columns": "the atom (and its neighbours), its distance from the defect in Å, C_Q in MHz in the perfect film in r²SCAN, the same here in r²SCAN, LAK and HSE06, and η here in r²SCAN", "rows": ["O 102 (InGaZn) 1.95 5.25 4.76 4.48 4.92 0.59", "In 9 (5 O, was 4 O) 2.41 260 -207 -207 -219 0.24", "In 4 (6 O, was 5 O) 2.53 -77 -197 -193 -205 0.62", "O 142 (InZn3) 2.56 1.69 1.40 -1.28 1.46 0.92", "Zn 59 (4 O) 2.58 35.2 -27.9 -28.1 -29.2 0.95", "O 117 (InZn2) 2.63 5.27 5.36 4.94 5.60 0.30", "Zn 54 (4 O) 2.82 15.9 19.3 19.7 19.5 0.47", "Zn 67 (4 O) 3.38 37.9 31.8 32.4 32.4 0.41", "O 124 (In2Zn) 3.59 6.03 5.95 5.65 6.13 0.07", "O 89 (In3) 3.63 4.74 4.82 4.25 5.14 0.48", "O 82 (InGa2) 3.64 6.37 5.54 5.12 5.78 0.56", "O 104 (In2Ga) 3.74 5.70 5.89 5.39 6.16 0.32", "O 165 (In2Ga2, was InGa2) 3.84 5.36 -4.68 -4.50 -4.79 0.40", "O 101 (InGaZn) 3.89 4.75 4.49 4.24 4.63 0.38", "O 119 (In2Zn) 3.95 5.74 5.87 5.38 6.16 0.50", "O 154 (Ga2Zn2) 3.98 -2.84 2.65 2.48 2.71 0.56"]}, "run_times": ["r²SCAN ground state, with core levels and field gradients, in VASP, 2 runs (168 to 169 atoms): 573 to 977 s each on 16 vCPUs (AMD EPYC, Intel Xeon).", "LAK ground state, with core levels and field gradients, in VASP (169 atoms): 838 s on 16 vCPUs (AMD EPYC).", "HSE06 ground state, with core levels and field gradients, in VASP (169 atoms): 2,229 s on 16 vCPUs (AMD EPYC)."]}